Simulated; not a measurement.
{"formula": "Y2Pd3Ge4", "space_group": "Cmce", "property": "orbital make-up of the electronic states", "method": {"name": "r²SCAN, with Löwdin's projections of the states", "program": "our DFT code", "known_error": "In our tests on 61 crystals, our DFT code and VASP agreed within 0.05 eV on a centre and 1 point on a share nine times in ten, but another choice of orbitals often changes a share by 10 to 60% of itself, and typically moves a centre by 0.1 eV, or by 0.3 for an early metal's d and 0.7 for a metal's p."}, "notes": ["Our DFT code projects the states on free atoms' orbitals, made orthogonal by Löwdin's method, and our own script averages over energy, so counts and shares are approximate.", "A shell's centre is the mean energy of the middle 80% of its filled states, over all its element's atoms, and its marks are the means around their 10% and 90% points. Its count includes its share of the bonds, so a formally empty shell has one too.", "Energies are from the Fermi level, and states are counted down to −12 eV, or −17 for Y 4d, Ge 4s and Ge 4p. A shell may have gaps between its marks, so its centre is a mean and needn't be a level. Weight in a distant band can pull a mark far out, and the centre too.", "Densities of states are of both spins, and are converged to about 5%, except beside narrow peaks and in dips. Those at the Fermi level are averaged over about 0.1 eV, so beside a steep edge they take in its tail.", "The rest of the states lies in shells that aren't named, such as most elements' outer s, or in no orbital, as between the atoms. Most metals' empty p shells aren't projected on, so their neighbours' counts and shares take in part of that weight.", "The d shell of Y is wide enough to take in part of the neighbours' states, so its weight in the filled states and at the Fermi level can be too high."], "structure": {"cell": {"a": 5.775, "b": 15.001, "c": 7.487}, "sites": [["Y", "8f", 0, 0.109, 0.4106], ["Pd", "4a", 0, 0, 0], ["Pd", "8e", 0.25, 0.275, 0.25], ["Ge", "8e", 0.25, 0.4425, 0.25], ["Ge", "8f", 0, 0.1808, 0.0289]], "relaxed_in": "r²SCAN", "starting_structure": "a calculated one from the Alexandria database"}, "values": {"filled_shells": {"Y 4d": {"electrons_per_atom": 2.2, "centre_eV": -2.68, "lower_mark_eV": -8.1, "upper_mark_eV": -0.4}, "Pd 4d": {"electrons_per_atom": 9.2, "centre_eV": -3.77, "lower_mark_eV": -5.4, "upper_mark_eV": -2.0}, "Ge 4s": {"electrons_per_atom": 1.4, "centre_eV": -8.88, "lower_mark_eV": -10.9, "upper_mark_eV": -3.2}, "Ge 4p": {"electrons_per_atom": 2.8, "centre_eV": -3.31, "lower_mark_eV": -6.5, "upper_mark_eV": -0.7}}, "states_at_the_fermi_level_per_eV_per_atom": 0.42, "mean_states_per_eV_per_atom_in_ranges_from_the_fermi_level": {"−1.5 to 0 eV": 0.51, "−0.3 to 0 eV": 0.47, "0 to 0.3 eV": 0.38, "0 to 1.5 eV": 0.39}, "shares_at_the_fermi_level_percent": {"Ge 4p": 36, "Y 4d": 31, "Pd 4d": 23, "Ge 4s": 5, "the rest": 6}, "states_at_the_fermi_level_per_eV_per_atom_of_its_element": {"Y 4d": 0.58, "Pd 4d": 0.29, "Ge 4s": 0.046, "Ge 4p": 0.34}}, "ground_state": {"method": "r²SCAN", "program": "our DFT code", "energy_above_hull_meV_per_atom": 61, "magnetic_order": "none"}, "notes_on_the_results": {"notes": ["Within 1.5 eV of the Fermi level the density of states, per eV and atom and averaged over about 0.1 eV, is highest (0.56) at the lower end of that range. Within 1.5 eV of the Fermi level it is lowest (0.32) at +0.35 eV."]}, "run_times": {"this_property": ["Our DFT code, r²SCAN single point with density of states (18 atoms, 245 k-points, 1,296-point k-mesh for the density of states): 38 s on 16 vCPUs (AMD EPYC)."]}}